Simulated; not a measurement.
{"formula": "La5NiGa2", "space_group": "Pbam", "property": "surface energy and work function", "of": {"face": "(0 1 0)", "terminations": ["La, with LaNi at 0.98 Å beneath it as cut", "Ga, with La at 0.48 Å beneath it as cut"]}, "method": {"name": "r²SCAN on a slab", "program": "dft", "known_error": "In our r²SCAN tests, work functions were 0.2 eV too low on average and up to 0.7 (37 faces of 16 crystals), and five elements' mean surface energies within 21% of measurement; compounds' are untested."}, "notes": ["The slab has no spin, so any moment that Ni would take up at the face is left out.", "The surface stress is rough: in our test on one face of a metal, it went from 0.8 to 1.9 N/m with the mesh and the thickness.", "The cut breaks 15.9 La–La (3.78 to 3.87 Å), 13.2 La–Ga (3.20 to 3.53 Å) and 2.6 La–Ni (2.70 Å) bonds per nm², for the two new faces together.", "The slab's two sides differ, so its energy and stress are their means, and any pair of numbers is in the order of the terminations.", "The slab is bare and stoichiometric. A learned potential (PET-OMat) chose its cut and starting positions, from which r²SCAN relaxed it, with its middle held. A reconstruction may have been missed, and no other thickness was tried."], "values": {"mean_surface_energy_J_per_m2": 0.94, "work_function_eV": [2.85, 3.02], "mean_tensile_surface_stress_averaged_over_directions_N_per_m": 1.2, "outer_atoms_move_out_from_slab_middle_A": [{"La": -0.42}, {"Ga": -0.35}]}, "structure": {"cell": {"a": 7.858, "b": 12.279, "c": 4.815}, "sites": [["La", "2a", 0, 0, 0], ["La", "4g", 0.1366, 0.2979, 0], ["La", "4h", 0.1809, 0.5801, 0.5], ["Ni", "2c", 0, 0.5, 0], ["Ga", "4h", 0.0814, 0.8366, 0.5]], "relaxed_in": "r²SCAN", "starting_structure": "a calculated one from the Alexandria database", "slab": {"atoms": 16, "thickness_A": 12.3, "surface_cell": {"a": 4.81, "b": 7.86, "gamma": 90.0}}}, "ground_state": {"method": "r²SCAN", "program": "dft", "energy_above_hull_meV_per_atom": 25, "magnetic_order": "none"}, "notes_on_the_results": {"notes": ["Another cut of this face gives 0.89 J/m²."]}, "run_times": {"this_property": ["The learned potential PET-OMat, first guess at the structure, which DFT may not use (16 atoms): 13 s on 4 vCPUs (AMD EPYC).", "The learned potential PET-OMat, screening and relaxations of candidate slabs, 4 runs (at most 112 atoms): from 68 s (1 face) to 8.7 min (14 faces) on 16 vCPUs (AMD EPYC), summing to 14 min.", "r²SCAN relaxation in a fixed cell, 6 runs (cell with vacuum): from 84 s (32 atoms, 24 k-points, 10 steps) to 13 min (64 atoms, 12 k-points, 14 steps) on 16 vCPUs, summing to 28 min.", "r²SCAN single point, 11 runs: from 37 s (32 atoms, 252 k-points) to 4.8 min (64 atoms, 24 k-points, cell with vacuum) on 16 vCPUs, summing to 24 min.", "Together these used 18 vCPU-hours.", "These runs were for 6 cuts of its faces together."]}}